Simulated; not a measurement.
{"formula": "Ba2CuGe2O7", "space_group": "P-42_1m", "property": "effective masses", "method": {"name": "r²SCAN without spin–orbit coupling or phonons, as the bare bands' conductivity masses, averaged over each edge's carriers at 300 K", "program": "The DFT code and BoltzTraP2 26.3.1", "known_error": "We have no test on magnets or on bands as narrow as its electrons' and holes', whose masses depend strongly on the functional, and whose real carriers often hop as small polarons."}, "notes": ["A carrier's mass is the harmonic mean over directions.", "The distance to the next band is the least at one k-point, among the states within 0.1 eV of the edge.", "The moments are held in their order, which a real crystal may have lost at 300 K. Another order, even of nearly the same energy, can halve or double a heavy mass.", "Values are capped at 50 mₑ. A heavier mass is only rough, and the interpolation's noise can make it far too light.", "Coordinates of k are in the reciprocal axes of the conventional cell.", "The remaining notes are on the crystal's structure and ground state.", "r²SCAN can choose the wrong magnetic order, or give one to a crystal that really has none."], "caution": "Some of these results are doubtful; see the notes after them.", "structure": {"cell": {"a": 8.513, "c": 5.418}, "sites": [["Ba", "4e", 0.1664, 0.6664, 0.4922], ["Cu", "2a", 0, 0, 0], ["Ge", "4e", 0.3615, 0.8615, 0.0226], ["O", "2c", 0, 0.5, 0.8497], ["O", "4e", 0.3667, 0.8667, 0.7045], ["O", "8f", 0.0816, 0.1856, 0.8355]], "relaxed_in": "r²SCAN", "starting_structure": "a calculated one from the Materials Project"}, "values": {"electron_mass_mₑ": "over 50", "electron_masses_by_direction_mₑ": {"in the ab plane": "over 50", "along c": "over 50"}, "electron_density_of_states_mass_mₑ": 21, "effective_density_of_conduction_states_at_300_K_per_cm3": 2.5e+21, "conduction_bottom_at": "near k = (0, 0, 0.17)", "distance_to_the_next_conduction_band_of_its_spin_eV": 1.64, "hole_mass_mₑ": 11, "hole_masses_by_direction_mₑ": {"in the ab plane": 7.8, "along c": "over 50"}, "hole_density_of_states_mass_mₑ": 18, "effective_density_of_valence_states_at_300_K_per_cm3": 1.8e+21, "valence_top_at": "Γ", "distance_to_the_next_valence_band_of_its_spin_eV": 0.0}, "ground_state": {"method": "r²SCAN", "program": "dft", "energy_above_hull_meV_per_atom": 29, "magnetic_order": "antiferromagnetic"}, "notes_on_the_results": {"notes": ["The conduction band comes within 0.02 eV of its bottom at Γ too.", "Electrons, whose edge lies at a point near k = (0, 0, 0.17): 150 mₑ in the ab plane and 180 along c, with a harmonic mean of 160. Their band comes within 0.02 eV of that edge at Γ, where the gap counts as direct. Their density-of-states mass, with all bands and valleys, is 21.4 mₑ. At the edge's own wavevector, the next band of its spin lies 1.96 eV higher. Among the states within 0.1 eV of the edge, that vertical distance falls to about 1.64 eV.", "Holes, whose edge lies at Γ: 7.77 mₑ in the ab plane and 98 along c, with a harmonic mean of 11.2. Their density-of-states mass, with all bands and valleys, is 17.6 mₑ. Two bands of one spin meet at the edge.", "HSE06 puts the valence top at X, so the holes' masses may differ from these.", "The gap of these bands, 1.43 eV, is well under HSE06's, 3.95, but HSE06 can overstate the gaps of such compounds, so either may be the nearer.", "The remaining notes are on the crystal's structure and ground state.", "In rougher runs, whose k-points may differ, another magnetic order has nearly the lowest one's energy, and a gap in r²SCAN that is about 0.3 eV narrower.", "Without a U, the gap in r²SCAN of a compound with moments on an open d shell can be several times too narrow."]}, "run_times": {"this_property": ["r²SCAN single point with band energies, 6 runs (24 atoms, 90 k-points, spin-polarised): from 27 s (bands at 1 k-point) to 2.7 min (bands at 320 k-points) on 16 vCPUs (AMD EPYC), summing to 9.7 min.", "BoltzTraP2, band interpolation and Boltzmann transport (24 atoms, 10 bands, 418 irreducible k-points): 5 s on 4 vCPUs (AMD EPYC).", "Together these used 2.6 vCPU-hours."]}}